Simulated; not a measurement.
{"formula": "CrFeB", "space_group": "P-62m", "property": "relaxed structure and formation energy", "method": {"name": "r²SCAN", "program": "dft", "known_error": "On magnetic metals in our tests, it missed measured formation enthalpies by 0.08 eV per atom and volumes by 2% on average. Its competing phases and elements may have used any of our builds. Put on one zero, their energies agreed within 0.13 meV per atom in nine of ten, but about one magnetic run in fifty ended in another state."}, "notes": ["A learned potential took the relaxation's first steps, and DFT finished it. No distortion of lower symmetry was looked for, except any that an order of spins or orbitals brings, so the crystal may be unstable against one.", "The hull is built from a list of measured and predicted phases of these elements, in the same method. Most of those were relaxed by a learned potential and then loosely by DFT, which in a few left the potential's cell as it was.", "In our tests the cohesive energies of 22 transition metals missed by 0.4 eV per atom on average, and a compound carries its elements' errors in proportion.", "The states at the Fermi level are averaged over about 0.1 eV.", "A label such as B1 counts that element's sites, in the structure's order.", "The formation energy is relative to antiferromagnetic bcc Cr, ferromagnetic bcc Fe and α-rhombohedral B.", "r²SCAN puts the magnetic metals Cr, Fe and Co too low in energy beside many of their compounds, so one that has been made can seem unstable, most of all where that element is among its competing phases. In our tests, the formation energies of CoSb, Co₂P, Zr₂Co, HfCo₂, FeGe, FeSi and Cr₃Si lay about 0.1 to 0.2 eV per atom above measured ones, but those of Pt's alloys with Cr or Fe (CrPt₃, FePt, FePt₃ and Fe₃Pt) lay about as far below.", "A non-collinear magnetic order, of which none was calculated, may be lower.", "r²SCAN can give a metal moments that are too large, or that the real one lacks, and can choose the wrong order."], "caution": "Some of these results are doubtful; see the notes after them.", "values": {"formation_energy_eV_per_atom": -0.147, "energy_above_hull_meV_per_atom": 135, "cohesive_energy_eV_per_atom": 4.93, "band_gap_eV": 0.0, "states_at_fermi_level_per_eV_per_atom": 0.5, "unenhanced_sommerfeld_coefficient_mJ_per_K2_per_mol_of_atoms": 1.17, "density_g_per_cm3": 7.21, "volume_Å3_per_atom": 9.11, "magnetic_order": "antiferromagnetic", "kind_of_order_is_decided_in_this_method": true, "net_moment_μB_per_formula_unit": 0.0, "dimensions_of_bonding": 3, "is_polar": false, "nearest_neighbours_Å": {"Fe–B": 2.05, "Cr–B": 2.26}, "neighbours": {"Cr": "5 B (4 at 2.26 and 1 at 2.32 Å), 6 Fe (2 at 2.42 and 4 at 2.49 Å) and 6 Cr (2 at 2.88 and 4 at 3.01 Å)", "Fe": "4 B (2 at 2.05 and 2 at 2.17 Å), 6 Cr (2 at 2.42 and 4 at 2.49 Å) and 4 Fe (2 at 2.53 and 2 at 2.88 Å) [FeB₄ tetrahedron, angles 89 to 117°]", "B1": "6 Fe at 2.05 Å and 3 Cr at 2.32 Å [BFe₆Cr₃ tricapped trigonal prism]", "B2": "3 Fe at 2.17 Å and 6 Cr at 2.26 Å"}, "lowest_mixture_of_other_formulas": [{"formula": "CrB", "space_group": "I4_1/amd", "share_of_atoms": 0.667, "formation_energy_eV_per_atom": -0.424, "structure_is_from": "the Materials Project"}, {"formula": "Fe", "share_of_atoms": 0.333}], "energy_above_that_mixture_meV_per_atom": 135}, "structure": {"cell": {"a": 5.729, "c": 2.884}, "sites": [["Cr", "3f", 0.4053, 0, 0], ["Fe", "3g", 0.7452, 0, 0.5], ["B", "1a", 0, 0, 0], ["B", "2d", "1/3", "2/3", 0.5]], "relaxed_in": "r²SCAN", "before_relaxation": {"source": "a calculated one from the Open Quantum Materials Database", "space_group": "P-62m", "cell": {"a": 5.723, "c": 2.885}, "sites": [["Cr", "3f", 0.4087, 0, 0], ["Fe", "3g", 0.7462, 0, 0.5], ["B", "1a", 0, 0, 0], ["B", "2d", "1/3", "2/3", 0.5]]}}, "notes_on_the_results": {"notes": ["Another structure of this formula, one from OQMD in space group Ima2, lies 21 meV per atom below the crystal. That structure has a formation energy of −0.168 eV per atom and 9.2 Å³ per atom, and is listed with 6 atoms in its primitive cell. On its own mesh of k-points, that structure's gap is zero in r²SCAN.", "In its magnetic order, a distortion shifts atoms by up to 0.02 Å, which is averaged out in the structure that is given."]}, "run_times": {"relaxation_and_ground_state": ["The learned potential PET-OMat, first guess at the structure, which DFT may not use (9 atoms): 7 s on 4 vCPUs (AMD EPYC).", "r²SCAN single point, 21 runs (9 atoms): from 16 s (686 k-points, light settings) to 72 s (637 k-points, spin-polarised, light settings) on 4 vCPUs (Intel Xeon), summing to 15 min.", "r²SCAN single point, 12 runs (spin-polarised): from 14 s (18 atoms, 7×7×7 k-mesh, light settings) to 48 s (9 atoms, 1,700 k-points) on 16 vCPUs, summing to 5.7 min.", "r²SCAN relaxation, 6 runs (spin-polarised): from 7 s (9 atoms, 637 k-points, 6 steps) to 61 s (18 atoms, 240 k-points, 6 steps) on 16 vCPUs, summing to 3.2 min.", "r²SCAN single point with band energies (18 atoms, 850 k-points, bands at 251 k-points, spin-polarised): 65 s on 16 vCPUs (Intel Xeon).", "Together these used 3.6 vCPU-hours."]}}